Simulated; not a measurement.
{"formula": "FrSc(SeO4)2", "space_group": "P-3", "property": "point defect", "of": {"defect": "Cl on O's site", "site": ["O", "2d", "1/3", "2/3", 0.1271]}, "method": {"name": "HSE06 supercell at one k-point, with the atoms held where r²SCAN left them after a search in PBEsol, and corrected for its size", "program": "VASP 6.6.1, with our DFT code for the band gap and the permittivities, and pydefect 0.10.1 for the correction", "known_error": "Twenty donors' levels were 0.13 eV from measured ones on average, but the eight deeper than 0.1 eV were 0.3 off and the worst 1.2; it binds localised holes less deeply than our study in r²SCAN, by up to 2 eV in the widest gaps."}, "notes": ["Charges from +1 to −1 were calculated, in a supercell of 48 atoms whose images lie 10.5 Å apart. There, at one mean-value k-point, away from Γ, VASP relaxed twelve defect structures with PBEsol, and then, with r²SCAN, the best at each charge that the defect held. A relaxation stops, often at its first step in the second functional, once it is predicted to gain under 4 meV more in the first or 8 meV in the second, and that gain is counted. One that runs out of steps may have up to 50 meV left. The size correction (after Kumagai and Oba) uses a static permittivity of 7.2 to 7.3 by axis. Of two sites it is on the one that is lowest at a charge of +1, by 0.23 eV in PBEsol. Its other charges were started only there, and on another site its levels may differ.", "Only the nearest neighbours are listed, so longer bonds may be left out.", "The remaining notes are on the crystal's structure and ground state.", "Nearly all the compounds of Fr from which the hull is built are copies of like elements' compounds, so a missing competing phase is likelier than usual.", "The gap in r²SCAN is typically 20 to 30% too narrow, by our tests."], "caution": "Some of these results are doubtful; see the notes after them.", "values": {"host_band_gap_eV": 6.21, "stable_charges": [1, -1], "further_charges_may_be_stable": true, "transition_levels": [{"charges": "+1/-1", "above_valence_band_eV": 2.82, "below_conduction_band_eV": 3.39}]}, "structure": {"cell": {"a": 5.263, "c": 9.144}, "sites": [["Fr", "1a", 0, 0, 0], ["Sc", "1b", 0, 0, 0.5], ["Se", "2d", "1/3", "2/3", 0.304], ["O", "2d", "1/3", "2/3", 0.1271], ["O", "6g", 0.0678, 0.3486, 0.3646]], "relaxed_in": "r²SCAN", "starting_structure": "a guess, made by putting other elements into another crystal's structure, with its cell estimated from like compounds, by learned potentials and a fit to DFT's volumes"}, "ground_state": {"method": "r²SCAN", "program": "our DFT code", "energy_above_hull_meV_per_atom": 0, "magnetic_order": "none"}, "notes_on_the_results": {"notes": ["VASP then ran HSE06 on four of the defect's structures and on the perfect cell, with the atoms held. Those are the states that were stable in r²SCAN or might become so, and the hybrid hasn't tested any other charge. The valence-band top is the perfect cell's highest level, moved by r²SCAN's step from its k-point to the true top, and the gap of 6.2 eV is HSE06's by our DFT code. These values leave out spin–orbit coupling, which narrows the ground state's gap by 0.04 eV.", "As the Fermi level rises through the gap, the defect's charge goes from +1 to −1. (+1/−1) lies 2.82 eV above the valence-band top and 3.39 eV below the conduction-band bottom. It takes more than one electron at once, but there the charge 0 lies 0.09 eV higher, so near that a negative U isn't shown.", "Counting from the valence-band top, the study from r²SCAN's energies, in the same gap, has (+1/0) unsettled at 2.42 eV; (0/−1) at 3.08 eV. That study's energy at a charge of 0 isn't plain r²SCAN's, whose self-interaction tends to spread a carrier. The trapped hole's energy is taken from its orbital, as calculated in the same structure without that carrier.", "At a charge of +1, it has 1 Se at 2.16 Å, where O had 1 Se at 1.62 Å, and lies 0.3 Å off the site. At a charge of −1, it has 3 Fr at 3.23 Å, 7 O at 3.25 to 3.90 Å and 4 Se at 3.40 to 3.80 Å, where O had 1 Se at 1.62 Å and 3 Fr at 3.25 Å, and lies 1.9 Å off the site.", "At a charge of −1, HSE06 leaves a force of 0.8 eV/Å, net of any in the perfect cell, on an atom, so that state might gain up to some tenths of an eV by relaxing. With self-interaction taken out, the study in r²SCAN traps a hole 3.08 eV from the valence-band top, at a charge of 0. Methods can differ by half an eV or more on such a carrier, even on one structure.", "HSE06 often makes so wide a gap too narrow, by a few tenths of an eV or, in the widest, by over 2 eV, so levels may lie further from one edge or both than is given, and one just inside the true gap may be missed."]}, "run_times": {"this_property": ["Our DFT code, r²SCAN single point (12 atoms, 48 k-points): 10 s on 4 vCPUs (Intel Xeon).", "Our DFT code, HSE06 single point (12 atoms, 32 k-points): 19 s on 16 vCPUs (AMD EPYC).", "Our DFT code, r²SCAN single point with band energies (12 atoms, 144 k-points, bands at 4 k-points): 18 s on 4 vCPUs (Intel Xeon).", "Our DFT code, r²SCAN DFPT Γ-point phonons, permittivity and Born charges with their ground state (12 atoms, 48 k-points, 4×4×4 k-mesh for the field's response in a reduced basis, 128-point k-mesh for the sum of the electric susceptibility): 4.0 min on 16 vCPUs (Intel Xeon).", "pydefect, finite-size charge corrections, 17 runs: 2 to 4 s each on 4 vCPUs, summing to 39 s.", "Its runs, timed or not, include those on the perfect crystal, and the semilocal search for the defect's structures."]}}